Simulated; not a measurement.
{"formula": "K4Zn2SnSi", "space_group": "Amm2", "property": "Mössbauer parameters", "of": {"nucleus": "119Sn"}, "method": {"name": "r²SCAN", "program": "dft", "known_error": "In our tests its isomer shifts missed 27 measured ones by 0.12 mm/s on average, and its splittings were typically a quarter off, and too large for tin(II)."}, "notes": ["The parameters are for atoms at rest. Velocities are for the γ ray of 23.87 keV. The splitting has the sign of eQVzz, for the excited level's tabulated quadrupole moment Q of −132 mb (Stone, IAEA, INDC(NDS)-0833, 2021).", "The isomer shift is against CaSnO₃ or SnO₂, from the density at the nucleus by a straight line that is fitted to the measured shifts of 27 sites. How well it ranks similar crystals hasn't been tested.", "Spin–orbit coupling is left out, which can move the gradients at and beside Sn. In our tests it moved some heavy elements' by next to nothing, and Bi's in Bi₂Se₃ by over half."], "values": {"sites": {"Sn": {"isomer_shift_mm_per_s": 1.93, "quadrupole_splitting_mm_per_s": 0.14, "Vzz_1e21_V_per_m2": -1.62, "asymmetry": 0.32, "Vzz_axis": "along b"}}}, "structure": {"cell": {"a": 6.256, "b": 10.652, "c": 7.938}, "sites": [["K", "4d", 0, 0.1637, 0], ["K", "4e", 0.5, 0.1729, 0.2937], ["Zn", "4c", 0.2704, 0, 0.6671], ["Sn", "2a", 0, 0, 0.4205], ["Si", "2b", 0.5, 0, 0.9002]], "relaxed_in": "r²SCAN", "starting_structure": "a calculated one from the Open Quantum Materials Database"}, "ground_state": {"method": "r²SCAN", "program": "dft", "energy_above_hull_meV_per_atom": 0, "magnetic_order": "none"}, "notes_on_the_results": {"notes": ["By Löwdin's projections, Sn's valence shell holds 1.68 s and 4.11 p electrons, of which the p orbital along the axis of Vzz holds 1.45 electrons, and the two across it 1.33 each on average. These counts move charge from anions to cations, so they compare only between sites with like neighbours, and to about 0.03 electron. In our tests an imbalance of under 0.2 electron followed the gradient poorly. In a few test crystals an s electron was worth about +3.6 mm/s of shift, and a p electron −0.4.", "The remaining notes are on the crystal's structure and ground state.", "At its size, the gap in r²SCAN is typically 20 to 40% too narrow, by our tests, and can be under half the real one."]}, "run_times": {"this_property": ["r²SCAN single point with electric field gradients (8 atoms, 144 k-points): 18 s on 4 vCPUs (Intel Xeon).", "r²SCAN single point (8 atoms, 144 k-points): 12 s on 4 vCPUs (AMD EPYC).", "Together these used 2.0 vCPU-minutes."]}}